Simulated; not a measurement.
{"formula": "SrAgF6", "space_group": "P-1", "property": "band gap and magnetic moments under pressure", "method": {"name": "r²SCAN, from cells of slightly less and more volume with the shape and atoms relaxed, at 0 K", "program": "dft", "known_error": "In our tests of r²SCAN on nine mostly stiff crystals without moments, the gap's dE/d ln V was on average 1.0 eV from the measured one and its dE/dP 7 meV per GPa, though a soft crystal's error per GPa can be many times that, and those tests say nothing of a magnet's slopes."}, "notes": ["The remaining notes are on the crystal's structure and ground state.", "r²SCAN can choose the wrong magnetic order, or give one to a crystal that really has none."], "caution": "Some of these results are doubtful; see the notes after them.", "structure": {"cell": {"a": 4.518, "b": 6.111, "c": 4.838, "alpha": 101.15, "beta": 82.37, "gamma": 127.31}, "sites": [["Ag", "1a", 0, 0, 0], ["Sr", "1g", 0, 0.5, 0.5], ["F", "2i", 0.1124, 0.7556, 0.0603], ["F", "2i", 0.2889, 1.0472, 0.6554], ["F", "2i", 0.4157, 0.3576, 0.2543]], "relaxed_in": "r²SCAN", "starting_structure": "a calculated one from the Alexandria database"}, "values": {"gap_slope_with_pressure_meV_per_GPa": -16.9, "gap_slope_with_log_volume_eV": 0.78, "least_direct_gap_slope_with_log_volume_eV": 0.59, "log_moment_slope_with_log_volume": -0.17, "hydrostatic_bulk_modulus_GPa": 46.0}, "ground_state": {"method": "r²SCAN", "program": "dft", "energy_above_hull_meV_per_atom": 0, "band_gap_eV": 0.64, "magnetic_order": "antiferromagnetic"}, "notes_on_the_results": {"notes": ["With 2% less and more volume (steps of 0.02 in ln V), and the shape and atoms relaxed, in the same magnetic order, the pressure changes by +1.00 and −0.84 GPa, which is a bulk modulus of 46.0 GPa. Each 1% of volume changes a by 0.23%, b by 0.25% and c by 0.32%, and the angles too.", "The r²SCAN gap changes by −16 meV when squeezed and by +15 meV when stretched, so dE/d ln V is 0.78 eV and dE/dP is −16.9 meV per GPa.", "The least direct gap changes by −12 meV when squeezed and by +12 meV when stretched, so its dE/d ln V is 0.59 eV and its dE/dP is −12.8 meV per GPa.", "The integral of the spin density's size, which is 0.13 μB per atom, changes by +0.32% when squeezed and by −0.37% when stretched, so d ln m/d ln V is −0.17.", "A slope of under 1 eV in the volume is within the method's error, so even its sign is unsure.", "The remaining notes are on the crystal's structure and ground state.", "The crystal's relaxation moved far from the starting structure.", "Without a U, the gap in r²SCAN of a compound with moments on an open d shell can be several times too narrow."]}, "run_times": {"this_property": ["r²SCAN relaxation in a fixed cell, 11 runs (16 atoms, 192 k-points, spin-polarised): from 23 s (2 steps) to 42 s (6 steps) on 16 vCPUs (AMD EPYC), summing to 6.0 min.", "r²SCAN single point with band energies, 3 runs (16 atoms, 192 k-points, spin-polarised): from 17 s to 23 s (both of those: bands at 65 k-points) on 16 vCPUs (AMD EPYC), summing to 63 s.", "Together these used 1.9 vCPU-hours."]}}